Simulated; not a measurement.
{"series": "SiH2Cl2* → SiH2Cl* + Cl* on NiSi(111)", "what_changes": "the layer that covers the face", "about": "These values are gathered from the members' own records, and the series may have further members that aren't given here. A pair of members is compared in the methods that have both. The methods disagree on it if two put it in opposite orders, each by more than any stated margin, and it's otherwise too close to tell if one is within that margin. Signs are counted likewise. A percentage is null where the mean size is within the margin. Agreement between methods doesn't show that they're right.", "quantities": [{"quantity": "the top above the free molecule, in eV", "methods_and_checks": ["Plane-wave PAW DFT. rev-vdW-DF2 made the structures and vibrations, from starts that learned potentials proposed, and r²SCAN+rVV10, optB88-vdW and RPBE are single points on those structures. optB88-vdW is close kin to rev-vdW-DF2, so their agreement shows little. RPBE has no dispersion, so it binds large fragments too weakly, to the slab and to each other. A star marks what is adsorbed. Energies are electronic, with no zero-point energy unless they say so. PET-MAD ran with D3 dispersion. A covered cell keeps its whole layer, and no barrier to getting through that is counted. Against 15 barriers of small molecules on Ru, Rh, Ir and NiAl, derived from measurements (three are those of functionals that match molecular beams, one of them RPBE), the mean absolute error was 0.41 eV (46% of the mean size) in rev-vdW-DF2, 0.50 (55%) in r²SCAN+rVV10, 0.35 (39%) in optB88-vdW and 0.16 (18%) in RPBE. On average rev-vdW-DF2 put the 7 from the gas 0.56 eV (77%) too low, the 5 splittings on the surface 0.29 eV (31%) too low and the 3 recombinations 0.28 eV (22%) too high. In rev-vdW-DF2, 29 differences between them of over 0.2 eV (0.87 on average) were 58% off, and 86% had the right sign. So rev-vdW-DF2 missed our pass mark (0.2 eV and 25%, with differences under 50% off and 85% right in sign). RPBE met it. Trends between faces are barely tested. No measured case had a halogen, a precursor or a large ligand, or was on Mo or a silicide. That check is of clean faces. Among spectators only two values were checked, water's binding among O on Ru and CO's barrier to burning among O on Rh (with 0.44 of a layer, against the measured 0.5), and the mean absolute error was 0.18 eV (20% of the mean size) in rev-vdW-DF2, 0.33 (37%) in r²SCAN+rVV10, 0.18 (21%) in optB88-vdW and 0.27 (30%) in RPBE. These are too few for a pass."], "members": [{"member": "none", "note": "The saddle's mode hardly changes the reacting Si–Cl distance, so it's mainly another motion, such as a turn, a slide or an approach to the slab.", "rev-vdW-DF2": -0.08, "r²SCAN+rVV10": -0.15, "optB88-vdW": -0.08, "RPBE": 0.72}, {"member": "iPr-amd*, 2 in the cell, or 1.3 a nm² (iPr-amd is N,N'-diisopropylacetamidinate, C8H17N2)", "rev-vdW-DF2": 0.01, "r²SCAN+rVV10": -0.02, "optB88-vdW": -0.08, "RPBE": 1.23}, {"member": "CH2CHCH2*, 2 in the cell, or 1.7 a nm²", "note": "The saddle's mode hardly changes the reacting Si–Cl distance, so it's mainly another motion, such as a turn, a slide or an approach to the slab. Its own record lists doubts.", "rev-vdW-DF2": -0.36, "r²SCAN+rVV10": -0.44, "optB88-vdW": -0.36, "RPBE": 0.59}, {"member": "(Cp)*, 3 in the cell, or 1.9 a nm² (Cp is cyclopentadienyl, C5H5)", "note": "On the lowest proposed path DFT couldn't converge this step's saddle, so the barrier is only an estimate, which may be too high or too low. Its own record lists doubts.", "rev-vdW-DF2": -0.42, "r²SCAN+rVV10": -0.51, "optB88-vdW": -0.4, "RPBE": 0.43}, {"member": "(EtCp)*, 3 in the cell, or 1.9 a nm² (EtCp is ethylcyclopentadienyl, C7H9)", "note": "On the lowest proposed path DFT couldn't converge this step's saddle, so the barrier is only an estimate, which may be too high or too low. Its own record lists doubts.", "rev-vdW-DF2": -0.45, "r²SCAN+rVV10": -0.52, "optB88-vdW": -0.38, "RPBE": 0.48}, {"member": "Me-amd*, 3 in the cell, or 1.9 a nm² (Me-amd is N,N'-dimethylacetamidinate, C4H9N2)", "note": "The Si–Cl distance is already 2.94 Å in the minimum before this saddle, which is past what counts as a bond. Its own record lists doubts.", "rev-vdW-DF2": -0.63, "r²SCAN+rVV10": -0.68, "optB88-vdW": -0.74, "RPBE": 0.55}, {"member": "acac*, 3 in the cell, or 1.9 a nm² (acac is acetylacetonate, C5H7O2)", "rev-vdW-DF2": -0.39, "r²SCAN+rVV10": -0.52, "optB88-vdW": -0.34, "RPBE": 0.73}, {"member": "dmap*, 3 in the cell, or 1.9 a nm² (dmap is 1-dimethylamino-2-propoxide, C5H12NO)", "note": "On the lowest proposed path DFT couldn't converge this step's saddle, so the barrier is only an estimate, which may be too high or too low. Its own record lists doubts. ", "rev-vdW-DF2": 0.19, "r²SCAN+rVV10": 0.09, "optB88-vdW": 0.14, "RPBE": 1.62}, {"member": "PF3*, 3 in the cell, or 2.6 a nm²", "note": "The saddle's mode hardly changes the reacting Si–Cl distance, so it's mainly another motion, such as a turn, a slide or an approach to the slab.", "rev-vdW-DF2": 0.24, "r²SCAN+rVV10": 0.15, "optB88-vdW": 0.15, "RPBE": 1.36}, {"member": "Si*, 3 in the cell, or 2.6 a nm²", "rev-vdW-DF2": 0.53, "r²SCAN+rVV10": 0.56, "optB88-vdW": 0.52, "RPBE": 1.19}, {"member": "Cl*, 8 in the cell, or 6.9 a nm²", "note": "Its own record lists doubts.", "rev-vdW-DF2": 0.88, "r²SCAN+rVV10": 0.81, "optB88-vdW": 0.94, "RPBE": 2.39}, {"member": "Ni*, 9 in the cell, or 7.8 a nm²", "note": "The Si–Cl distance is already 2.73 Å in the minimum before this saddle, which is past what counts as a bond. Its own record lists doubts.", "rev-vdW-DF2": -1.98, "r²SCAN+rVV10": -2.36, "optB88-vdW": -1.93, "RPBE": -0.98}, {"member": "CO*, 10 in the cell, or 8.6 a nm²", "note": "Its own record lists doubts. ", "rev-vdW-DF2": 2.58, "r²SCAN+rVV10": 2.64, "optB88-vdW": 2.72, "RPBE": 4.31}], "agreement": {"margin": 0.05, "all methods but RPBE": {"on_each_member's_sign": {"agree": 12, "disagree": 0, "too_close_to_tell": 1}, "on_each_pair's_order": {"agree": 70, "disagree": 0, "too_close_to_tell": 8}}, "all methods": {"on_each_member's_sign": {"agree": 6, "disagree": 7}, "on_each_pair's_order": {"agree": 63, "disagree": 6, "too_close_to_tell": 9}}, "r²SCAN+rVV10 against rev-vdW-DF2": {"on_each_member's_sign": {"agree": 12, "disagree": 0, "too_close_to_tell": 1}, "on_each_pair's_order": {"agree": 73, "disagree": 0, "too_close_to_tell": 5}, "mean_difference": -0.0823, "mean_absolute_difference_as_percent_of_the_mean_size": 14.3, "mean_absolute_difference_in_changes_between_members_as_percent_of_their_mean_size": 9.2}, "optB88-vdW against rev-vdW-DF2": {"on_each_member's_sign": {"agree": 12, "disagree": 0, "too_close_to_tell": 1}, "on_each_pair's_order": {"agree": 70, "disagree": 0, "too_close_to_tell": 8}, "mean_difference": 0.00308, "mean_absolute_difference_as_percent_of_the_mean_size": 8.5, "mean_absolute_difference_in_changes_between_members_as_percent_of_their_mean_size": 7.9}, "RPBE against rev-vdW-DF2": {"on_each_member's_sign": {"agree": 6, "disagree": 6, "too_close_to_tell": 1}, "on_each_pair's_order": {"agree": 67, "disagree": 4, "too_close_to_tell": 7}, "mean_difference": 1.12, "mean_absolute_difference_as_percent_of_the_mean_size": 165.9, "mean_absolute_difference_in_changes_between_members_as_percent_of_their_mean_size": 32.5}}}]}